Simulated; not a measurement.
{"formula": "IrS2", "space_group": "Pnma", "property": "the gap in a hybrid made for molecules, with unscreened exchange at long range", "method": {"name": "a long-range corrected hybrid, starting from the crystal as relaxed in r²SCAN", "program": "dft", "settings": {"hybrid": "CAM-B3LYP"}, "run_in": "CAM-B3LYP", "as_run": ["The DFT code calculated the crystal as relaxed in r²SCAN, with no atom moved, in CAM-B3LYP, which has 19% exact exchange at short range and 65% at long range, with parameters fitted to molecules."], "in_general": "CAM-B3LYP (Yanai et al., 2004) and LC-ωPBE (Vydrov and Scuseria, 2006) lack a crystal's screening. Spin–orbit coupling and zero-point motion are left out. Allowing for those, in our tests CAM-B3LYP's gaps were 1 to 3 eV too wide in semiconductors and main-group oxides, and LC-ωPBE's 4 to 5, reaching 5 and 7 with partly filled d shells. CAM-B3LYP was within about 1 eV in alkali halides and alkaline-earth fluorides. The DFT code gives the levels and the moments. Our own scripts find the band edges, taking levels between the k-mesh's points from a like hybrid of shorter range."}, "notes": ["The DFT code calculated the crystal as relaxed in r²SCAN, with no atom moved, in CAM-B3LYP, which has 19% exact exchange at short range and 65% at long range, with parameters fitted to molecules."], "structure": {"cell": {"a": 19.947, "b": 3.58, "c": 5.655}, "sites": [["Ir", "4c", 0.0773, 0.25, 0.0733], ["Ir", "4c", 0.3039, 0.25, 0.0588], ["S", "4c", 0.1236, 0.25, 0.4531], ["S", "4c", 0.2633, 0.25, 0.6793], ["S", "4c", 0.3591, 0.25, 0.4366], ["S", "4c", 0.4914, 0.25, 0.7232]], "relaxed_in": "r²SCAN", "starting_structure": "a measured one from the Crystallography Open Database"}, "values": {"band_gap_by_CAM-B3LYP_in_eV": 3.72}, "notes_on_the_results": {"notes": ["Band gap (CAM-B3LYP): 3.72 eV, indirect, from a point near k = (0, 0.14, 0) to Γ. At their nearest, the two edges' k-points lie 0.25 Å⁻¹ apart. The least direct gap is 3.75 eV, at Γ. r²SCAN's own gap is 0.63 eV, from a point near k = (0.08, 0.15, 0.19) to a point near k = (0, 0, 0.1), and its least direct gap is 0.74 eV. Here k is in the reciprocal axes of the conventional cell."]}, "run_times": {"this_calculation": ["CAM-B3LYP single point (24 atoms, 42 k-points): 76 s on 32 vCPUs (AMD EPYC).", "The DFT code, double-range-separated hybrid single point with band energies (24 atoms, 42 k-points, bands at 9 k-points): 3.4 min on 32 vCPUs (Intel Xeon).", "Together these used 2.5 vCPU-hours."]}}